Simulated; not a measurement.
{"material": "amorphous Cu₅₇Zr₄₃", "family": "amorphous metals", "design": {"base": "Cu", "second": "Zr", "second_percent": 43, "third": null, "third_percent": 0, "fourth": null, "fourth_percent": 0}, "nominal_atomic_percent": {"Cu": 57.0, "Zr": 43.0}, "method": "One cell of this glass, which learned potentials quenched from the melt and DFT then relaxed. One cell's values scatter about the glass's. So fast a quench leaves more disorder than a real glass has, and the composition may really crystallise or unmix. VASP then calculated the cells in r²SCAN at one k-point, without spin. A cell counts as relaxed if no force is over 0.15 eV/Å. For the moduli, our DFT code relaxed the atoms of this cell further, to a tolerance of 0.01 eV/Å, in r²SCAN at one k-point, at VASP's volume and with spin treated as in VASP. Atoms moved by up to 0.61 Å, so the moduli are of a slightly different structure from the other values'. Our DFT code then relaxed the atoms again under each of six strains, at ±1%. A cell gives no moduli if an atom then moves by over 0.15 Å. One k-point is coarse for a metal, so a finer mesh could move the moduli either way. The moduli are Voigt's averages, an upper bound. Neighbours are counted within the mean of their solid-angle shells, and their means are over the atoms. The mean bond length averages each kind of bond's median. The formation energy is from the elements' crystals and molecules, whose runs had their own cutoff and k-meshes, with no correction.", "check_against_measurements": {"summary": "Against measurements on amorphous metals, this method's mean error, and its root-mean-square error in a change, were: density 3% high and 9% (31 cases); Young's modulus 9% low and 17% (58 cases, and 2 with no value). Over amorphous materials of all sorts, they were 1% high and 2% for 50 bond lengths, and 1% high and 13% for 53 coordination numbers. No formation energy or thermal conductivity was compared. Magnetisations were compared almost only for alloys rich in Fe, Co and Ni. The spins start parallel, so a dilute alloy can keep a moment here and really be no ferromagnet, as Co₄₅Y₅₅ did, with 0.12 T. Moduli for which DFT relaxed the atoms under strain, as here, weren't compared with measurements. In those that were, a learned potential proposed how the atoms shift, which relaxes them less fully, and so gives stiffer values. So this record's method is probably further below measured moduli, on average, than that comparison shows.", "properties": {"density": {"bar": "missed, with an error in a change of 9%, against a bar of 5.5% and 80% for predicting no change", "least_change_taken_as_resolved": "10%"}, "Young's modulus": {"bar": "unchecked", "least_change_taken_as_resolved": "22%"}}}, "atoms_in_the_cell": {"Cu": 58, "Zr": 44}, "density_g_per_cm3": 7.596, "youngs_modulus_gpa": 88.145, "mean_coordination": 12.059, "mean_bond_length_angstrom": 2.849, "formation_energy_ev_per_atom": -0.078, "bulk_modulus_gpa": 123.799, "shear_modulus_gpa": 31.906, "failures": [], "structure_from_the_learned_potential": {"cubic_cell_side_angstrom": 11.9, "positions_angstrom": {"Cu": [[6.277, 7.36, 11.599], [8.981, 5.111, 8.321], [8.96, 10.697, 7.041], [3.077, 9.272, 8.128], [10.572, 9.647, 2.937], [6.77, 9.995, 8.014], [4.379, 0.553, 5.229], [7.235, 2.691, 0.116], [10.679, 9.018, 7.367], [4.234, 5.702, 5.489], [6.103, 2.889, 2.604], [8.516, 4.78, 11.361], [4.601, 2.784, 0.703], [11.879, 11.187, 8.115], [8.234, 3.948, 4.249], [0.211, 11.043, 11.02], [9.861, 0.971, 7.504], [0.854, 8.982, 3.939], [7.459, 8.391, 9.678], [8.388, 2.845, 6.485], [10.636, 4.398, 10.024], [2.813, 3.615, 10.434], [0.427, 1.619, 7.033], [0.264, 4.684, 5.904], [2.891, 9.012, 2.534], [10.55, 0.276, 3.23], [8.61, 6.831, 0.869], [9.707, 5.124, 5.97], [5.282, 9.625, 0.843], [0.973, 1.104, 4.389], [4.708, 4.789, 11.165], [1.143, 3.592, 3.576], [11.129, 7.33, 2.788], [4.851, 10.285, 6.504], [6.524, 0.695, 4.017], [11.226, 6.119, 7.97], [8.8, 4.402, 1.913], [2.433, 1.786, 8.797], [10.842, 4.927, 3.684], [1.247, 7.502, 1.448], [6.195, 5.364, 3.854], [10.57, 3.379, 7.651], [2.495, 10.997, 4.232], [2.252, 11.295, 9.574], [4.372, 6.886, 3.307], [9.273, 9.062, 5.07], [3.519, 11.206, 1.543], [6.464, 3.198, 7.968], [7.141, 10.431, 5.479], [4.395, 1.822, 7.356], [0.509, 3.455, 11.35], [9.854, 2.777, 0.055], [4.606, 11.614, 8.678], [1.068, 9.325, 6.585], [4.46, 11.592, 11.201], [6.542, 7.86, 2.169], [3.963, 4.328, 3.341], [8.789, 0.535, 5.123]], "Zr": [[3.497, 6.721, 9.837], [5.041, 9.312, 10.043], [6.143, 0.409, 1.242], [2.04, 6.545, 7.084], [9.815, 7.025, 10.133], [3.89, 7.203, 0.851], [11.883, 2.148, 1.792], [6.266, 7.963, 4.868], [10.681, 2.549, 5.035], [0.624, 8.747, 9.188], [3.169, 8.516, 5.246], [0.863, 11.048, 2.084], [9.702, 10.231, 9.65], [2.506, 3.159, 5.756], [2.452, 11.742, 6.862], [2.38, 9.51, 11.61], [6.676, 5.729, 9.571], [5.644, 2.978, 5.195], [11.019, 5.327, 0.961], [0.933, 6.365, 10.919], [3.275, 1.621, 2.939], [2.272, 1.175, 11.727], [8.674, 6.65, 3.623], [5.147, 2.124, 10.058], [7.015, 5.309, 6.448], [5.183, 7.551, 7.539], [1.723, 6.127, 3.7], [11.237, 11.031, 5.467], [9.787, 11.852, 0.441], [11.499, 1.402, 9.762], [8.54, 2.676, 9.485], [2.431, 4.337, 1.11], [8.592, 1.866, 2.553], [11.05, 8.747, 0.305], [5.069, 10.333, 3.543], [6.318, 5.13, 1.241], [7.257, 11.784, 10.243], [7.924, 9.367, 0.206], [8.17, 10.517, 3.052], [4.171, 4.495, 7.989], [6.84, 0.638, 7.138], [1.036, 4.041, 8.56], [8.365, 7.839, 7.248], [11.303, 7.273, 5.481]]}}, "structure_relaxed_by_dft": {"cubic_cell_side_angstrom": 11.895, "positions_angstrom": {"Cu": [[6.327, 7.359, 11.58], [8.928, 5.038, 8.299], [8.882, 10.671, 6.881], [3.07, 9.273, 8.152], [10.549, 9.628, 2.875], [6.812, 10.039, 8.051], [4.462, 0.477, 5.242], [7.226, 2.686, 0.162], [10.652, 9.118, 7.329], [4.231, 5.717, 5.5], [6.157, 2.936, 2.636], [8.495, 4.733, 11.355], [4.597, 2.875, 0.783], [0.07, 11.174, 8.15], [8.199, 3.899, 4.235], [0.201, 10.941, 10.874], [9.865, 0.901, 7.531], [0.791, 9.022, 4.046], [7.475, 8.429, 9.639], [8.375, 2.831, 6.473], [10.622, 4.342, 10.024], [2.786, 3.646, 10.441], [0.45, 1.601, 7.031], [0.237, 4.697, 5.886], [2.687, 8.922, 2.551], [10.552, 0.271, 3.243], [8.619, 6.767, 0.866], [9.671, 5.103, 5.959], [5.474, 9.72, 0.754], [0.991, 1.112, 4.423], [4.654, 4.85, 11.184], [1.167, 3.643, 3.663], [11.195, 7.341, 2.778], [4.874, 10.242, 6.595], [6.516, 0.72, 3.958], [11.188, 6.009, 7.97], [8.788, 4.344, 1.922], [2.51, 1.793, 8.822], [10.844, 4.912, 3.669], [1.282, 7.293, 1.272], [6.179, 5.388, 3.863], [10.542, 3.315, 7.658], [2.463, 10.964, 4.26], [2.258, 11.349, 9.594], [4.362, 6.925, 3.315], [9.218, 9.107, 5.011], [3.457, 11.08, 1.489], [6.491, 3.249, 7.993], [6.991, 10.575, 5.393], [4.431, 1.821, 7.362], [0.494, 3.439, 11.379], [9.865, 2.731, 0.035], [4.629, 11.648, 8.689], [1.09, 9.348, 6.582], [4.422, 11.634, 11.161], [6.564, 7.873, 2.15], [3.934, 4.345, 3.374], [8.756, 0.564, 5.096]], "Zr": [[3.512, 6.784, 9.831], [5.054, 9.356, 10.058], [5.924, 0.471, 1.336], [1.993, 6.505, 7.058], [9.747, 6.978, 10.103], [3.982, 7.3, 0.851], [11.891, 2.205, 1.88], [6.341, 8.044, 4.854], [10.684, 2.525, 5.049], [0.591, 8.603, 9.097], [3.211, 8.533, 5.286], [0.853, 11.088, 2.081], [9.634, 10.313, 9.555], [2.556, 3.141, 5.78], [2.486, 11.75, 6.86], [2.312, 9.47, 11.523], [6.625, 5.736, 9.552], [5.652, 2.952, 5.223], [10.987, 5.309, 0.952], [0.857, 6.222, 10.762], [3.285, 1.628, 2.973], [2.243, 1.219, 11.843], [8.681, 6.637, 3.598], [5.168, 2.174, 10.099], [6.999, 5.345, 6.449], [5.214, 7.56, 7.54], [1.681, 6.191, 3.692], [11.274, 11.083, 5.51], [10.01, 11.843, 0.422], [11.561, 1.401, 9.779], [8.535, 2.626, 9.507], [2.41, 4.426, 1.12], [8.599, 1.801, 2.49], [11.095, 8.653, 0.233], [4.986, 10.215, 3.454], [6.335, 5.171, 1.256], [7.275, 11.862, 10.489], [8.059, 9.277, 0.187], [8.084, 10.472, 2.972], [4.15, 4.511, 8.022], [6.91, 0.652, 7.26], [1.048, 3.964, 8.517], [8.389, 7.815, 7.226], [11.228, 7.294, 5.516]]}}, "run_times": ["tight r²SCAN relaxation in our DFT code, 6 runs (98 to 102 atoms): 28 to 91 s each on 16 vCPUs (AMD EPYC).", "r²SCAN relaxations in our DFT code at a strain of each sign, 13 runs (98 to 102 atoms): 67 to 251 s each on 16 vCPUs (AMD EPYC, Intel Xeon)."]}